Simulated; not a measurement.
{"formula": "Zn2OS", "space_group": "I-42d", "property": "point defect", "of": {"defect": "interstitial S"}, "method": {"name": "r²SCAN supercell at one k-point, searched from several starting structures in PBEsol, relaxed in VASP, given its energies by single points in our DFT code, corrected for its size, and set against HSE06's band edges", "program": "VASP 6.6.1 for the supercells' structures, with our DFT code for their energies, our DFT code for the band edges and the permittivity, and pydefect 0.10.1 for the correction", "known_error": "This sort of defect wasn't checked systematically, but donors' levels deeper than 0.1 eV were 0.4 eV from measured ones on average, and anion vacancies' 0.6 eV; formation energies were 0.5 eV off for Schottky and Frenkel pairs, nearly all in halides, and a like calculation of neutral oxygen vacancies was 0.8 eV off. All those tests but the oxygen vacancies' had VASP's energies for the supercells, and not our DFT code's. The cells weren't relaxed again in our DFT code, which would usually change the energies only slightly. A capture's relaxation and emission peak are more sensitive to that."}, "notes": ["Charges from +4 to −2 were calculated, in a supercell of 64 atoms whose images lie 9.9 Å apart. There, at one mean-value k-point, away from Γ, VASP relaxed 34 defect structures with PBEsol, and then, with r²SCAN, the best at each charge that the defect held. A relaxation stops, often at its first step in the second functional, once it is predicted to gain under 4 meV more in the first or 8 meV in the second, and that gain is counted. One that runs out of steps may have up to 50 meV left. The size correction (after Kumagai and Oba) uses a static permittivity of 9.4 to 9.7 by axis.", "The remaining notes are on the crystal's structure and ground state.", "The gap of an oxide of Zn, Cd, In or tetravalent Sn in r²SCAN is often half the real one."], "caution": "Some of these results are doubtful; see the notes after them.", "structure": {"cell": {"a": 4.958, "c": 9.901}, "sites": [["Zn", "8d", 0.1943, 0.25, 0.125], ["O", "4a", 0, 0, 0], ["S", "4b", 0, 0, 0.5]], "relaxed_in": "r²SCAN", "starting_structure": "a calculated one from the Open Quantum Materials Database"}, "values": {"host_band_gap_eV": 2.56, "stable_charges": [2, 1, 0], "transition_levels": [{"charges": "+2/+1", "above_valence_band_eV": 0.63, "below_conduction_band_eV": 1.93}, {"charges": "+1/0", "above_valence_band_eV": 0.72, "below_conduction_band_eV": 1.84}], "formation_energy_with_fermi_level_at_valence_band_top_eV": {"+4": 1.88, "+3": 1.91, "+2": 1.4, "+1": 2.03, "0": 2.75}, "formation_energy_with_fermi_level_in_mid_gap_eV": 2.75, "growth_for_these_energies": {"favours_the_defect": "most", "chemical_potentials_from_elements_at_0_K_eV": {"S": -0.55}, "in_equilibrium_with": ["the phases into which the crystal would decompose, in its place", "solid ZnO from the Materials Project", "solid ZnS from the Materials Project", "solid ZnSO₄ from the Materials Project"]}, "opposite_growth": {"chemical_potentials_from_elements_at_0_K_eV": {"S": -1.96}, "in_equilibrium_with": ["the phases into which the crystal would decompose, in its place", "elemental Zn", "solid ZnS from the Materials Project"], "adds_to_formation_energy_eV": 1.42}, "unpaired_electrons": {"+2": 0, "+1": 1, "0": 0}, "capture_of_a_carrier": {"charge_before": 1, "captures": "electron", "zero_phonon_line_eV": 1.84, "relaxation_energy_eV": 0.46, "mean_phonon_energy_meV": 45, "huang_rhys_factor": null, "classical_barrier_to_nonradiative_capture_eV": null, "emission_peak_if_radiative_eV": 1.38, "emission_width_at_300_K_eV": 0.4}}, "ground_state": {"method": "r²SCAN", "program": "our DFT code", "energy_above_hull_meV_per_atom": 65, "magnetic_order": "none"}, "notes_on_the_results": {"notes": ["Aligned by the mean electrostatic potential, HSE06's valence-band top lies 0.57 eV below r²SCAN's, and its conduction-band bottom 0.26 eV above r²SCAN's, whose gap is 1.73 eV with the supercell's settings. Unless it is said below, a deep level stays put while those edges move, so its depth changes by that edge's shift.", "The formation energies and levels are from single points in our DFT code with r²SCAN, at the same k-point, on the structures that VASP relaxed: the perfect cell's and the defect's at charges of +4, +3, +2, +1, 0, −1 and −2. The elements' energies are our DFT code's too, as the chemical potentials are. The structures, the spins, the orbitals that decide which states count and the relaxation that follows a capture are VASP's. So are r²SCAN's own gap and band edges above.", "At a charge of 0, it has 1 O at 1.60 Å, and one O atom has moved 1.4 Å away from it. At a charge of +1, with one unpaired electron and 53% of the atoms' spin on one O and one S, it has 1 O at 1.56 Å, and one O atom has moved 1.2 Å away from it. At a charge of +2, it has 2 S at 2.05 Å and 1 Zn at 2.42 Å, and one Zn atom has moved 1.5 Å away from it.", "At a charge of +4 it or the atoms near it can rearrange, but the best such structure that was found misses being stable by 0.47 eV where it comes nearest: it has 2 S at 2.07 Å and 1 Zn at 2.49 Å, and one Zn atom has moved 1.1 Å away from it.", "These energies put the crystal 65 meV per atom above its competing phases of other formulas, so it is taken as level with them, which narrows the chemical potentials' range or fixes them. From its element at 0 K, whatever else that would form, it costs 0.55 eV less.", "At a charge of +1 the defect can capture an electron from the conduction-band bottom, which frees 1.84 eV. The atoms then move, by 2.6 amu^½ Å in mass-weighted distance, and give 0.46 eV to phonons, so the emission peaks at 1.38 eV. Of that relaxation, 0.16 eV is the correction for the cell's size, mostly for the ions' polarisation beyond it. The motion and its forces are only those within the cell. By the forces that set off that motion, the phonons' mean energy is 45 meV. That makes the band 0.34 eV wide at half its height in the cold, and 0.40 eV at 300 K. The classical barrier to capture and the Huang–Rhys factor are too sensitive to the small forces that were left on the initial structure to be given. Any error in HSE06's gap passes into these energies. Stiff modes rule the phonons' mean energy, so a Huang–Rhys factor made from it would be a lower bound. In our tests in GaN, this method's emission peaks were 0.15 to 0.9 eV too low.", "With the Fermi level at the valence-band top, the formation energy is 7.81 eV at a charge of −1 and 10.79 eV at −2. By these runs those charges are never stable, and in a larger cell the defect may not keep them.", "O₂ is taken as no richer than at 1000 K and 1 bar, and all else is at 0 K. No growth is in equilibrium with so unstable a crystal. Its own atoms' chemical potentials are on average 0.07 eV higher than those that are used, and one element's may be many times that, which would shift the formation energies, but not the levels.", "The size correction reaches 3.4 eV, so the energy at a charge of +4 and +3 is less sure. The charge +1 is stable by only 0.04 eV, which is within this method's error, so it may not be stable at all. Each charge's spin was chosen at a k-point that splits degenerate levels, and in PBEsol unless another came close there, so a higher one may be the true one. Only its likeliest places were calculated, so a lower one may have been missed. Only the nearest neighbours are listed, so longer bonds may be left out. HSE06 often makes so wide a gap too narrow, by a few tenths of an eV or, in the widest, by over 2 eV, so levels may lie further from one edge or both than is given, and one just inside the true gap may be missed. The edges' error also passes into the formation energies of charged states, and of those with a shallow or localised carrier."]}, "run_times": {"this_property": ["Our DFT code, r²SCAN single point, 9 runs: from 6 s (8 atoms, 75 k-points) to 35 s (65 atoms, 1 k-point, spin-polarised, charged cell) on 4 vCPUs (Intel Xeon), summing to 3.2 min.", "Our DFT code, HSE06 single point with band energies (8 atoms, 75 k-points, bands at 1 k-point): 17 s on 16 vCPUs (AMD EPYC).", "Our DFT code, r²SCAN single point with band energies (8 atoms, 147 k-points, bands at 4 k-points): 8 s on 4 vCPUs (AMD EPYC).", "Our DFT code, r²SCAN DFPT Γ-point phonons, permittivity and Born charges with their ground state (8 atoms, 128 k-points, 432-point k-mesh for the density and further k-points of its own for the field's response): 28 s on 16 vCPUs (AMD EPYC).", "pydefect, finite-size charge corrections, 33 runs: 2 to 4 s each on 4 vCPUs, summing to 80 s.", "Its runs, timed or not, include those on the perfect crystal, and any on an element, but not those behind its hull of competing phases."]}}